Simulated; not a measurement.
{"formula": "BeZnSi2As4", "space_group": "I-4", "property": "surface energy and band edges", "of": {"face": "(0 0 1)", "terminations": ["half a plane of As, with ZnSi at 1.41 Å beneath it as cut", "half a plane of As, with BeSi at 1.30 Å beneath it as cut"]}, "method": {"name": "r²SCAN on a slab, with HSE06 for the band edges that are marked so", "program": "dft", "known_error": "In our tests on ten faces, ionisation energies were on average 0.4 eV off in HSE06 and 0.8 in r²SCAN, and up to 1.1 and 1.7 too low (MgO), and seven faces' affinities 0.3 and 0.4 eV off on average, and up to 0.9 and 1.2; the surface energy is untested."}, "notes": ["The band edges are the crystal's own, and leave out the face's states in the gap, which either side may hold.", "The cut leaves half of one plane on each side, and a face that ends in a whole plane can have very different values.", "The cut breaks 6.7 Si–As (2.36 to 2.37 Å), 3.3 Be–As (2.28 Å) and 3.3 Zn–As (2.42 Å) bonds per nm², for the two new faces together.", "The slab's two sides differ, so its energy and stress are their means, and any pair of numbers is in the order of the terminations.", "The slab is bare and stoichiometric. A learned potential (PET-OMat) chose its cut and starting positions, from which r²SCAN relaxed it, with its middle held. A reconstruction may have been missed.", "The remaining notes are on the crystal's structure and ground state.", "The gap in r²SCAN is typically 20 to 30% too narrow, by our tests."], "caution": "Some of these results are doubtful; see the notes after them.", "structure": {"cell": {"a": 5.464, "c": 10.814}, "sites": [["Be", "2a", 0, 0, 0], ["Zn", "2c", 0, 0.5, 0.25], ["Si", "2b", 0, 0, 0.5], ["Si", "2d", 0, 0.5, 0.75], ["As", "8g", 0.2374, 0.248, 0.8802]], "relaxed_in": "r²SCAN", "starting_structure": "a calculated one from the Open Quantum Materials Database", "slab": {"atoms": 64, "thickness_A": 21.6, "surface_cell": {"a": 5.46, "b": 10.93, "gamma": 90.0}}}, "values": {"mean_surface_energy_J_per_m2": 1.13, "ionisation_energy_eV": [5.46, 5.63], "electron_affinity_eV": [4.04, 4.21], "ionisation_energy_hse06_eV": [5.67, 5.84], "electron_affinity_hse06_eV": [3.91, 4.08], "empty_surface_states_below_conduction_bottom_eV": 0.8, "mean_tensile_surface_stress_averaged_over_directions_N_per_m": 1.2, "outer_atoms_move_out_from_slab_middle_A": [{"As": 0.1}, {"As": 0.04}]}, "ground_state": {"method": "r²SCAN", "program": "dft", "energy_above_hull_meV_per_atom": 10, "magnetic_order": "none"}, "notes_on_the_results": {"notes": ["Relaxing forms new As–As bonds of 2.53 Å.", "It moves Si atoms by up to 1.1 Å, so the values are of a face that has rearranged, and may no longer end as it was cut.", "Another cut of this face gives 1.11 J/m², as the mean of its two sides.", "Another cut of this face, which the learned potential puts about as low or lower, wasn't calculated to the end or failed a check."]}, "run_times": {"this_property": ["The learned potential PET-OMat, first guess at the structure, which DFT may not use (8 atoms): 8 s on 4 vCPUs (AMD EPYC).", "The learned potential PET-OMat, screening and relaxations of candidate slabs, 4 runs (at most 128 atoms): from 24 s (1 face) to 5.0 min (14 faces) on 16 vCPUs (AMD EPYC), summing to 7.7 min.", "r²SCAN single point, 27 runs: from 15 s (16 atoms, 105 k-points) to 5.1 min (80 atoms, 54 k-points, cell with vacuum) on 16 vCPUs (AMD EPYC), summing to 32 min.", "r²SCAN single point, 7 runs: from 17 s (8 atoms, 112 k-points) to 33 s (24 atoms, 9 k-points, cell with vacuum) on 4 vCPUs (AMD EPYC), summing to 2.8 min.", "r²SCAN relaxation in a fixed cell, 8 runs (cell with vacuum): from 23 s (24 atoms, 9 k-points, 6 steps) to 3.5 min (64 atoms, 15 k-points, 8 steps) on 16 vCPUs, summing to 16 min.", "r²SCAN single point with band energies, 4 runs (cell with vacuum): from 72 s (40 atoms, 25 k-points, bands at 20 k-points) to 3.4 min (80 atoms, 15 k-points, bands at 17 k-points) on 16 vCPUs (AMD EPYC), summing to 11 min.", "r²SCAN single point with band energies, 2 runs (8 atoms, bands at 1 k-point): 8 s (4×4×4 k-mesh) and 10 s (5×5×5 k-mesh) on 4 vCPUs (AMD EPYC).", "HSE06 single point with band energies (8 atoms, 5×5×5 k-mesh, bands at 4 k-points): 45 s on 16 vCPUs (AMD EPYC).", "HSE06 single point, 4 runs (cell with vacuum): from 7.8 min (24 atoms, 9 k-points) to 41 min (48 atoms, 6 k-points) on 16 vCPUs (AMD EPYC), summing to 1.8 h.", "Together these used 46 vCPU-hours.", "These runs were for 6 cuts of its faces together."]}}